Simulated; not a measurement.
{"step": "O–H → H on another O, sought towards the channel's middle, in a cell of charge +1", "site": "one of the stack's own O atoms", "place": "3.9 Å into the amorphous In₃GaZn₂O₈ from interface 1, amorphous In₃GaZn₂O₈ under amorphous Al₂O₃", "stack": "amorphous Al₂O₃ on amorphous In₃GaZn₂O₈", "series": ["a proton's hop in amorphous In₃GaZn₂O₈, towards the channel's middle, in a stack of amorphous Al₂O₃ on amorphous In₃GaZn₂O₈, by its depth at interface 1, amorphous In₃GaZn₂O₈ under amorphous Al₂O₃"], "model": "The clean cell has 270 atoms and is 11.0 × 11.0 Å in the plane. It repeats 15 Å of amorphous In₃GaZn₂O₈ and 12 Å of amorphous Al₂O₃, with no vacuum. The periodic stack has 15 Å of amorphous In₃GaZn₂O₈ and 12 Å of amorphous Al₂O₃, with two abrupt interfaces and no hydrogen. Both glasses were melted and quenched together, with walls to keep their cations from mixing, on the learned potential NEP89, and then annealed on the learned potential PET-MAD, while a restraint kept the layers from polarising along the normal. This one was chosen from 8 that r²SCAN relaxed, by their energies, gaps, built-in fields and odd coordinations. It was quenched as InGaZnO₄, and In then replaced half of the Ga, evenly in depth and on the sites with more neighbours. r²SCAN aged it by keeping whichever of 882 local disturbances lowered it, and relaxed its atoms and its period at a fixed area. The glass rearranged on that replacement, with atoms moving by up to 2.1 Å, so a site may have other neighbours than in the InGaZnO₄ stack. It is one model of many possible local structures.", "method": "Plane-wave PAW DFT in our DFT code, with waves that fade out about a cutoff of 510 eV and end at 561, the one k-point (¼, ¼, ¼) and 0.01 eV of Gaussian smearing. A model of springs sketched routes for this step, with its possible partners and the sides from which they meet. A learned potential followed those, and proposed 3 routes. The meta-GGA r²SCAN took a single point at each one's top, and relaxed the ends of each, with all atoms free in a fixed lattice. It ran a climbing-image nudged elastic band of five inner images on 2 of them, and the one with about the lowest top is given, with a preference for the named bonds and for low ends. The screened hybrid HSE06 then relaxed that route's ends and band again. The values in the double range-separated hybrid HISS are single points on HSE06's structures. A charge's periodic images are removed by this study's own solution of Komsa and Pasquarello's model for layered dielectrics. A band edge is the bulk's in the same functional, lined up by the potential in its layer. Every functional's start, top and end were solved with a search for lower electronic states. This is one step at one site of one model, and another mechanism can be lower. The energies have no vibrations, tunnelling or temperature.", "known_errors": "Against 10 measured activation energies of H₂'s reaction with dangling bonds and of the H's loss, with zero-point terms, HSE06 was 0.35 eV off on average (16% of their size). That missed our marks, but beat predicting no change between like cases. The others' mean misses were: HISS 0.36 eV (17%), r²SCAN 0.39 eV (18%). At the Si and Ge of a channel, its barriers counted from H₂ in the gas were on average 0.33 eV too low (21%), and its energies to free an H atom 0.48 eV too high (18%). Some of the measured barriers count from H₂ dissolved in the oxide, which could move that first error by 0.1 eV (6%) either way. Those are all in Si, SiGe, SiC or SiO₂, and no other material's, passivant's or step's energy was checked. In 162 cases drawn at random, a wider search from another seed found a top over 0.1 eV lower in r²SCAN for 11, by up to 1.05 eV (65% of its barrier). In 124 cases, VASP's r²SCAN barrier on the same structures differed by 0.01 eV on average (0.9%).", "notes": ["In HSE06 and r²SCAN an atom over 5 Å away moves by over 0.4 Å between the ends, so the energies may include a change in the stack itself.", "In HSE06 the path passes a well of at least 0.21 eV, so it is more than one step, and only one of its tops was climbed.", "In r²SCAN another route's end, with the products placed otherwise, lies 0.65 eV under this one's, so the barrier from there is that much higher.", "The two paths differ in whether In26–O198, In6–O132, Ga16–O198 and In26–O214 change, so some of the functionals' spread may come from that.", "HSE06's band came to another top than r²SCAN's, with an atom over 0.7 Å away. So their barriers differ by the route as well as by the functional, and the top's vibrations aren't those of HSE06's."], "conventions": "The reaction energy is the end's less the start's. Each is this route's own local minimum, with the reactants or the products side by side, and their lowest form can lie well under it. Atoms keep their numbers in the clean stack, but for added ones and the site's own H, which follow those, and z runs across the layers. Each near atom is given in one periodic image, so a bond may cross the cell's edge. An IAO charge is an atom's charge in our DFT code's intrinsic atomic orbitals. This thin cell's gap is wider than the bulk's, so it can hold a carrier on atoms that it would leave in a thick layer.", "bonds_in_HSE06": {"broken": ["Ga18–O129", "In26–O198", "In29–O245", "In36–O224", "Zn43–O104", "O85–H271"], "formed": ["In6–O132", "In13–O85", "Ga16–O198", "In26–O214", "In36–O242", "In38–O224", "Zn43–O85", "O245–H271"]}, "barrier_eV": {"HSE06": 0.62, "HISS": 0.57, "r²SCAN": 0.92}, "reverse_barrier_eV": {"HSE06": 0.33, "HISS": 0.38, "r²SCAN": 0.3}, "reaction_energy_eV": {"HSE06": 0.29, "HISS": 0.19, "r²SCAN": 0.62}, "agreement_of_the_functionals": {"all_give_the_reaction_energy_one_sign": true}, "paths": {"HSE06": {"distance_along_it_angstrom": [0.0, 1.51, 2.84, 3.81, 5.19, 6.41, 7.65], "uncorrected_energy_eV": [0.0, 0.15, 0.63, 0.56, 0.37, 0.57, 0.29], "lengths_angstrom": {"In6–O132": [2.99, 2.47, 2.69, 2.68, 2.56, 2.52, 2.48], "In13–O85": [2.78, 2.28, 2.26, 2.18, 2.16, 2.15, 2.21], "Ga16–O198": [3.03, 3.01, 3.01, 2.23, 2.19, 2.18, 2.18], "Ga18–O129": [2.08, 2.32, 2.57, 2.74, 2.77, 2.81, 2.81], "In26–O198": [2.41, 2.43, 2.44, 3.34, 3.37, 3.4, 3.4], "In26–O214": [2.65, 2.66, 2.64, 2.34, 2.34, 2.34, 2.34], "In29–O245": [2.29, 2.34, 3.09, 3.11, 3.23, 3.38, 3.74], "In36–O224": [2.25, 2.29, 2.32, 2.31, 3.56, 3.65, 3.59], "In36–O242": [3.23, 3.25, 3.22, 3.14, 2.59, 2.31, 2.32], "In38–O224": [3.54, 3.43, 3.39, 3.37, 2.23, 2.27, 2.28], "Zn43–O85": [2.44, 3.08, 3.12, 3.25, 3.25, 2.64, 2.04], "Zn43–O104": [2.17, 2.01, 2.01, 2.0, 2.03, 2.62, 3.59], "O85–H271": [0.98, 0.96, 1.2, 1.46, 1.55, 2.01, 2.5], "O245–H271": [3.63, 2.63, 1.19, 1.02, 1.01, 0.97, 0.99]}}, "r²SCAN": {"distance_along_it_angstrom": [0.0, 1.46, 2.8, 4.09, 4.99, 6.17, 7.06], "uncorrected_energy_eV": [0.0, 0.19, 0.72, 0.92, 0.8, 0.72, 0.6], "lengths_angstrom": {"In13–O85": [2.77, 2.28, 2.26, 2.21, 2.22, 2.23, 2.23], "Ga18–O129": [2.05, 2.14, 2.35, 2.36, 2.39, 2.52, 2.7], "In29–O245": [2.3, 2.33, 2.95, 2.75, 2.91, 3.37, 3.67], "In36–O224": [2.25, 2.28, 2.3, 2.46, 2.86, 3.27, 3.58], "In36–O242": [3.27, 3.3, 3.26, 2.76, 2.42, 2.34, 2.32], "In38–O224": [3.59, 3.51, 3.51, 3.69, 3.57, 2.92, 2.32], "Zn43–O85": [2.38, 3.0, 3.02, 2.48, 2.16, 2.02, 2.01], "Zn43–O104": [2.15, 1.99, 1.99, 2.1, 2.35, 3.13, 3.53], "O85–H271": [0.98, 0.96, 1.26, 1.84, 2.34, 2.46, 2.5], "O245–H271": [3.63, 2.56, 1.14, 0.98, 1.0, 1.0, 0.99]}}}, "hydrogen's_vibrations_in_r²SCAN": {"moving_atoms_with_all_others_held": ["H271"], "harmonic_modes_per_cm": {"start": [801, 1033, 3293], "top": [452, 1153, 3400], "end": [849, 1157, 3140]}, "note": "The top's unstable mode needs atoms that are held here, so it isn't among these, and the top's zero-point term keeps a mode too many.", "zero_point_energy_to_add_eV": {"barrier": {"H": -0.008, "D": -0.005}, "reverse_barrier": {"H": -0.009, "D": -0.006}, "reaction_energy": {"H": 0.001, "D": 0.001}}}, "rates": {"about": "Estimates as (kT/h) exp(−barrier/kT), with any zero-point term above, and with no entropy or tunnelling. They are for atoms that already lie as at that end, so the supply of a reactant isn't in them. A barrier under 0.15 eV has none, nor has a path with no top between its ends, or an end that is held or that lies over a dip. The isotope ratio is from the harmonic partition functions of the modes above. An error of 0.1 eV is a factor of 18 at 125 °C, and of 6 at 400 °C.", "forward at 125 °C": {"log10_per_second": {"HSE06": 5.2, "HISS": 5.8, "r²SCAN": 1.4}, "rate_over_that_with_D_for_every_moving_H": 1.0}, "forward at 400 °C": {"log10_per_second": {"HSE06": 8.6, "HISS": 8.9, "r²SCAN": 6.3}, "rate_over_that_with_D_for_every_moving_H": 1.0}, "reverse at 125 °C": {"log10_per_second": {"HSE06": 8.9, "HISS": 8.2, "r²SCAN": 9.2}, "rate_over_that_with_D_for_every_moving_H": 1.0}, "reverse at 400 °C": {"log10_per_second": {"HSE06": 10.7, "HISS": 10.4, "r²SCAN": 11.0}, "rate_over_that_with_D_for_every_moving_H": 1.0}}, "electrons_in_HSE06": {"gap of amorphous In₃GaZn₂O₈, eV": 2.26, "start": {"iao_charges": {"H271": 0.39, "O85": -0.78, "O245": -0.93}}, "top": {"iao_charges": {"H271": 0.35, "O85": -0.78, "O245": -0.92}}, "end": {"iao_charges": {"H271": 0.36, "O85": -0.9, "O245": -0.85}}}, "ends_in_HSE06": {"start": [{"atom": "H271", "bonds_angstrom": {"O85": 0.979}}, {"atom": "O85", "bonds_angstrom": {"H271": 0.979, "Ga18": 2.051, "In6": 2.129}, "bond_angles_degrees": [100.8, 105.1, 115.6]}, {"atom": "O245", "bonds_angstrom": {"Zn43": 1.995, "In13": 2.115, "In36": 2.12, "In29": 2.294}, "bond_angles_degrees": [94.9, 101.3, 101.5, 108.5, 116.5, 129.1]}], "end": [{"atom": "H271", "bonds_angstrom": {"O245": 0.986}}, {"atom": "O85", "bonds_angstrom": {"Ga18": 1.873, "Zn43": 2.041, "In6": 2.155, "In13": 2.212}, "bond_angles_degrees": [92.3, 96.6, 99.2, 113.2, 116.1, 127.5]}, {"atom": "O245", "bonds_angstrom": {"H271": 0.986, "Zn43": 2.1, "In36": 2.104, "In13": 2.388}, "bond_angles_degrees": [89.9, 95.3, 99.4, 101.3, 106.5, 158.1]}]}, "near_atoms_in_HSE06_angstrom": {"start": {"H271": [-0.18, 0.82, 1.82], "O245": [0.56, -1.02, -1.23], "O85": [-0.51, 0.6, 0.92], "In13": [-1.39, -0.26, -1.57], "Zn43": [0.73, -1.49, 0.7], "In6": [-0.47, 2.44, -0.15], "In36": [2.42, -0.02, -1.34], "O129": [-2.0, -1.58, -0.07], "Ga18": [-2.37, -0.12, 1.37], "O224": [1.5, 2.03, -1.27], "O193": [-0.03, -1.6, 2.47], "O70": [2.68, -1.19, 0.63], "O258": [-1.14, 1.83, -2.02], "O95": [-0.82, -0.44, -3.61], "O104": [0.69, -3.53, -0.03], "O78": [-3.42, 0.9, 0.13], "O246": [-2.49, 1.21, 2.65], "O112": [2.59, 1.69, 2.32], "Zn50": [0.5, 2.65, -2.87], "O261": [2.96, -2.23, -1.83], "Ga11": [0.52, -0.79, 4.0], "O216": [0.28, 1.05, 3.82], "O206": [4.12, 1.04, -0.53], "In29": [1.06, -3.02, -2.23], "O75": [2.75, 0.15, -3.45], "Zn56": [3.31, 2.8, -0.95], "Zn47": [-1.56, 1.61, 4.2], "O132": [-0.99, 5.27, -0.94], "In38": [1.22, 5.41, -0.25], "O242": [5.24, -0.86, -2.67], "Ga16": [-3.05, -1.3, -6.77], "O198": [-4.35, 1.17, -7.94], "In26": [-5.31, 3.21, -8.81], "O214": [4.83, 4.95, -10.61]}, "top, those over 0.1 Å from the start": {"H271": [0.0, 0.0, 0.0], "O245": [0.53, -0.71, -0.79], "O85": [-0.87, 0.66, 0.49], "In13": [-1.54, -0.19, -1.49], "Zn43": [0.96, -1.85, 0.8], "In6": [-0.64, 2.59, -0.27], "O129": [-2.06, -1.77, -0.3], "Ga18": [-2.42, 0.1, 1.41], "O224": [1.43, 2.12, -1.31], "O70": [2.79, -1.28, 0.69], "O258": [-1.24, 1.94, -2.19], "O95": [-0.85, -0.46, -3.49], "O104": [0.71, -3.6, -0.17], "O78": [-3.58, 0.98, 0.17], "O246": [-2.5, 1.42, 2.67], "O261": [2.8, -2.22, -1.82], "O216": [0.31, 1.06, 4.03], "In29": [1.1, -3.29, -2.4], "O132": [-0.93, 5.16, -1.0], "O242": [5.18, -0.98, -2.59]}, "end, those over 0.1 Å from the start": {"H271": [0.96, 1.0, -1.14], "O245": [0.95, 0.02, -1.15], "O85": [-0.85, 0.64, 0.54], "In13": [-1.41, -0.18, -1.44], "Zn43": [0.75, -0.58, 0.85], "In6": [-0.83, 2.66, -0.21], "In36": [3.0, -0.35, -1.48], "O129": [-1.82, -1.85, -0.34], "Ga18": [-2.41, 0.22, 1.48], "O224": [1.22, 2.77, -1.28], "O193": [0.11, -1.46, 2.43], "O258": [-1.29, 1.88, -2.17], "O95": [-0.84, -0.51, -3.46], "O104": [0.77, -3.95, -0.39], "O78": [-3.53, 1.1, 0.22], "O246": [-2.51, 1.51, 2.74], "Zn50": [0.35, 2.76, -2.99], "O261": [2.9, -2.46, -1.86], "O216": [0.31, 1.04, 4.08], "In29": [1.11, -3.48, -2.47], "O75": [2.79, 0.03, -3.56], "Zn56": [3.23, 2.76, -1.0], "Zn47": [-1.47, 1.71, 4.24], "O132": [-1.07, 4.95, -1.13], "In38": [1.17, 4.95, -0.61], "O242": [5.02, -0.83, -2.51], "Ga16": [-3.1, -1.15, -6.8], "O198": [-4.05, 0.59, -7.71], "In26": [-5.47, 3.41, -8.99]}}, "other_routes_in_r²SCAN": ["Its end relaxed to the start's bonds, or most of the way.", "Its top lies 0.07 eV over the given one's."], "run_times": ["r²SCAN relaxation in our DFT code (270 atoms): 64 s on 16 vCPUs (AMD EPYC).", "r²SCAN single point with a search for lower states in our DFT code, 4 runs (270 to 271 atoms): 129 to 191 s each on 16 vCPUs (AMD EPYC).", "sketches of the reaction's routes from a model of springs: 5 s on 2 vCPUs (AMD EPYC).", "searches for saddles and their ends with a learned potential, and not DFT (271 atoms): 18 s on one shared H100.", "r²SCAN single point in our DFT code, 3 runs (271 atoms): 50 to 72 s each on 16 vCPUs (AMD EPYC).", "r²SCAN relaxation of a reaction's end in our DFT code, 6 runs (271 atoms): 122 to 290 s each on 16 vCPUs (AMD EPYC, Intel Xeon).", "r²SCAN elastic band in our DFT code, 2 runs (271 atoms): 885 to 1,647 s each on 16 vCPUs (AMD EPYC).", "HSE06 relaxation in our DFT code (270 atoms): 32 s on one H200.", "HSE06 single point with a search for lower states in our DFT code (270 atoms): 598 s on 32 vCPUs (AMD EPYC).", "HSE06 relaxation of a reaction's end in our DFT code, 2 runs (271 atoms): 18 to 21 s each on one H200.", "HSE06 elastic band in our DFT code (271 atoms): 99 s on one H200.", "HSE06 single point with a search for lower states in our DFT code, 3 runs (271 atoms): 42 to 44 s each on one H200.", "HISS single point with a search for lower states in our DFT code (271 atoms): 65 s on one H100.", "HISS single point with a search for lower states in our DFT code (270 atoms): 909 s on 32 vCPUs (Intel Xeon).", "HISS single point with a search for lower states in our DFT code, 2 runs (271 atoms): 56 to 63 s each on one H200.", "r²SCAN displacements of hydrogen in our DFT code, 3 runs (271 atoms): 189 to 242 s each on 16 vCPUs (AMD EPYC)."]}